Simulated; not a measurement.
{"property": "adsorption energy", "adsorbate": "CH2", "adsorbate_name": "methylene", "adsorbate_formula": "CH2", "surface": "TiN(111), with a full layer of NH in the places of the next N", "definition": "The energy of the slab with one adsorbate, less those of the relaxed clean slab and the free adsorbate, so that a negative one means binding. It has no zero-point, thermal or spin–orbit term.", "method": "Plane-wave PAW DFT, with a dipole correction and Gaussian smearing of 0.2 eV, extrapolated to none. r²SCAN+rVV10 relaxed the slabs at a cutoff of 570 eV with a shifted 2×2 mesh, and their energies are single points with a shifted 3×3 mesh. rev-vdW-DF2, vdW-DF2 and RPBE each relaxed the lowest structure and its references again, with no search of its own (so a looser form may be lower in it) and with the slab scaled to its own lattice, at 510 eV (570 for vdW-DF2). The free adsorbate is in a box, at Γ with 0.01 eV of smearing. The DFT code's cutoffs are the middle of a smooth edge, and its single points have its search for lower electronic states. The slab's runs have no spin, and that with the adsorbate was tested for a magnetic state.", "slab": "The slab was cut from the bulk crystal, with 7 atomic layers, of which 4 are Ti. The lowest 3 are held at the bulk's places. A held layer of O covers its back. Its cell has 48 Ti, 48 N, 12 H and 12 O, and one adsorbate on one side, which is 1.08 per nm².", "search": "The learned potential PET-MAD with D3 and another learned potential proposed poses from 208 starts and 24 further moves. DFT took a few steps in 10 trials, and went on to relax 4. The search was for the whole molecule, and didn't look for its reactions, whose products may lie much lower. Starts were put in contact, so a barrier may lie between the gas and a structure here.", "known_errors": "This sort of face wasn't checked against measurements. On others r²SCAN+rVV10 mostly bound small adsorbates too strongly, with mean errors of 23% for atoms, radicals and CO on bare metals, 31% for other molecules there and 41% on bare conducting compounds. Against the RPA on its own structures, on Cu, Ru, Mo and TiN, r²SCAN+rVV10 bound molecules more strongly by 0.42 eV on average (44%, in 38 cases), and atoms and radicals by 0.45 eV (12%, in 17). rev-vdW-DF2 did so by 21% and 13%. In 70 random cases, two searches that were at least as thorough as this one differed by over 0.05 eV in five (by up to 1.2 eV, or about 50%), and in a sixth only one of them found a minimum with the molecule whole. So a lower structure is missed in a few per cent or more. In 25 cases, 1.3 to 2 times the area moved the energy by 0.02 eV on average (1%), and 0.19 at most. On ten metallic faces two more held layers moved CO's and O's energies by 0.06 eV on average (2%), and by 0.13 at most.", "notes": ["The full, ordered layer is an idealised ending."], "adsorption_energy_eV": {"r²SCAN+rVV10": -2.3, "rev-vdW-DF2": -2.64, "vdW-DF2": -2.09, "RPBE": -2.04}, "agreement": "The 4 functionals agree on the sign. They span 0.60 eV, or 26% of r²SCAN+rVV10's value.", "lower_product_from_another_start": {"about": "So in r²SCAN+rVV10 the whole adsorbate is at best metastable. The barrier to this wasn't calculated and may be high, and other products may lie lower.", "binding": "It has become CH3 (with H from the slab, bonded to the surface's N). Within the slab 1 N–H bond opened.", "energy_from_the_same_zero_eV": {"r²SCAN+rVV10": -4.19, "rev-vdW-DF2": -4.45, "vdW-DF2": -4.03, "RPBE": -3.87}}, "in_r²SCAN+rVV10": {"geometry": {"about": "A bond here is a distance within 0.4 Å of the sum of two covalent radii, or 0.3 Å with H.", "binding": "Its C is bonded to 1 N and 1 Ti of the surface.", "bonds_to_the_surface": {"adsorbate C (which had bonds to 2 H) to surface Ti (which had 6 N among its neighbours)": {"ang": [2.13], "bond_index_ICOBI": [0.71]}, "adsorbate C (which had bonds to 2 H) to surface N (which had bonds to 1 H and 3 Ti)": {"ang": [1.42], "bond_index_ICOBI": [1.06]}}, "height_of_its_lowest_C_over_the_outermost_N_ang": 1.21, "its_most_changed_bonds_free_and_adsorbed_ang": {"C–H": [[1.078, 1.094], [1.078, 1.093]]}, "angles_free_and_adsorbed_deg": {"at its bonded C": [[134.1], [113.2]]}, "largest_move_in_the_slab_but_for_H_ang": {"Ti": 0.35}, "shortest_distance_to_its_periodic_images_ang": 8.79}, "parts_of_the_energy_eV": {"straining_the_slab": 1.23, "straining_the_adsorbate": 0.18, "joining_the_two_in_those_shapes": -3.71}, "rVV10's_term_within_the_whole_eV": -0.16, "bader_charges_e": {"net_on_the_adsorbate's_atoms": 0.1, "at_its_closest_bonds_before_and_after": {"surface Ti (which had 6 N among its neighbours)": [2.0, 1.95], "adsorbate C (which had bonds to 2 H)": [-0.17, 0.18], "surface N (which had bonds to 1 H and 3 Ti)": [-1.45, -1.47]}}, "dipole_of_the_free_adsorbate_debye": 0.57, "work_function_clean_and_covered_eV": [2.49, 2.64], "d_band_centre_of_the_clean_site_from_the_fermi_level_eV": {"Ti": 1.08}, "moments_muB": {"free_adsorbate": 2.0, "clean_slab": 0.0, "slab_with_the_adsorbate": 0.0, "of_which_on_the_adsorbate_by_hirshfeld": 0.0}, "vibrations": {"about": "Harmonic and unscaled. The slab is fixed but for atoms bonded to the adsorbate (unless 6.5 or more times as heavy as their partner), so some modes are partly the slab's. The zero-point change is with all of it fixed. The adsorbed list has only modes with over 12% of their kinetic energy on the adsorbate. Modes against the surface are rough, and those under 100 cm⁻¹ aren't listed.", "free_per_cm": [3366, 3133, 1058], "adsorbed_per_cm": [3055, 2981, 1459, 1177, 1148, 991, 848, 710, 497, 398, 367, 238, 205], "change_of_zero_point_energy_on_adsorption_eV": 0.26}, "other_relaxed_structures": [{"binding": "Its C is bonded to 2 N of the surface.", "closest_bonds": ["adsorbate C (which had bonds to 2 H) to surface N (which had bonds to 1 H and 3 Ti), 1.47 Å", "adsorbate C (which had bonds to 2 H) to surface N (which had bonds to 1 H and 3 Ti), 1.47 Å"], "energy_from_the_same_zero_eV": -2.24}], "structure": {"about": "In Å, from the slab's nearest atom, with z along the outward normal.", "cell_ang": [[10.347, 0.0, 0.0], [-5.174, 8.961, 0.0], [0.0, 0.0, 27.0]], "adsorbate": ["C 0.49 0.87 1.01", "H -0.28 1.38 1.59", "H 1.28 0.44 1.63"], "nearest_atoms_of_the_slab": ["N 0.00 0.00 0.00", "H -0.19 -0.96 0.32", "Ti 0.96 1.59 -0.94", "H -0.01 3.34 0.79", "H 2.94 1.63 0.79", "H -2.46 1.61 0.79", "H 2.70 -1.38 0.79", "N 0.09 3.22 -0.22", "N 2.80 1.64 -0.21", "N -2.47 1.64 -0.22", "N 2.72 -1.35 -0.22", "Ti -1.66 0.16 -1.34", "Ti 1.04 -1.40 -1.37", "H -2.51 -1.34 0.79", "Ti -1.61 3.14 -1.32", "H 0.20 -3.00 0.79", "Ti 3.59 0.13 -1.32", "N -0.71 1.63 -2.48", "N 1.84 0.16 -2.49"]}}, "as_the_other_functionals_relaxed_it": {"rev-vdW-DF2": {"lattice_longer_by_percent": 0.1, "binding": "Its C is bonded to 1 N and 1 Ti of the surface. Within the slab 1 Ti–H bond formed.", "bond_from_its_C_to_Ti_ang": 2.16}, "vdW-DF2": {"lattice_longer_by_percent": 2.5, "bond_from_its_C_to_Ti_ang": 2.16}, "RPBE": {"lattice_longer_by_percent": 1.2, "bond_from_its_C_to_Ti_ang": 2.16}}, "orbital_levels_from_the_vacuum_eV": {"about": "An empty level within 1.2 eV of the vacuum is left out.", "r²SCAN+rVV10": {"free_adsorbate": {"highest_filled": -6.16, "lowest_empty": -2.29}}}, "runs_below": "They are those on the slab with its adsorbate, and any that ran out of memory. The references' had like inputs, and are left out with their warnings. The first steps were stopped after six on purpose, which the DFT code can call a failure.", "run_times": ["relaxations with a learned potential, and not DFT (123 atoms): 14 s on one shared H100.", "search for poses with the learned potential PET-MAD-S 1.6.0 and D3 (123 atoms): 760 s on 16 vCPUs (AMD EPYC).", "r²SCAN+rVV10 first steps from several poses in the DFT code, 3 runs (123 atoms): 333 to 5,268 s each on 8 vCPUs (AMD EPYC, Intel Xeon).", "r²SCAN+rVV10 relaxation, 2 runs (123 atoms): 105 to 125 s each on 8 vCPUs (AMD EPYC, Intel Xeon).", "r²SCAN+rVV10 forces at displaced structures, for vibrations, in the DFT code (123 atoms): 2,159 s on 8 vCPUs (Intel Xeon).", "r²SCAN+rVV10 single point (123 atoms): 1,183 s on 16 vCPUs (AMD EPYC).", "r²SCAN+rVV10 single point, 2 runs (123 atoms): 463 to 474 s each on 8 vCPUs (AMD EPYC).", "rev-vdW-DF2 relaxation, 2 runs (123 atoms): 129 to 152 s each on 8 vCPUs (AMD EPYC, Intel Xeon).", "rev-vdW-DF2 single point, 2 runs (123 atoms): 180 to 190 s each on 8 vCPUs (Intel Xeon).", "vdW-DF2 relaxation, 2 runs (123 atoms): 265 to 429 s each on 8 vCPUs (Intel Xeon).", "vdW-DF2 single point, 2 runs (123 atoms): 149 to 243 s each on 8 vCPUs (AMD EPYC, Intel Xeon).", "RPBE relaxation, 2 runs (123 atoms): 110 to 114 s each on 8 vCPUs (AMD EPYC, Intel Xeon).", "RPBE single point, 2 runs (123 atoms): 128 to 156 s each on 8 vCPUs (Intel Xeon)."]}